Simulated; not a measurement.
{"formula": "CdZnTeSe", "space_group": "I2_12_12_1", "property": "Seebeck coefficient against doping and temperature", "of": {"carriers": "electrons"}, "method": {"name": "Boltzmann equation at a constant relaxation time, on HSE06's bands with spin–orbit coupling, as our own script fitted them to its levels and r²SCAN's", "program": "The DFT code and BoltzTraP2 26.3.1", "known_error": "In our tests on 16 doped crystals with gaps under 1 eV in r²SCAN, it missed 66 measured coefficients by 20 μV/K in the median, and nine in ten by under 70."}, "notes": ["BoltzTraP2 interpolated the bands from 150 k-points that symmetry leaves distinct, and misses further points near the edges by about 1 meV.", "Each mass is that of one parabolic band with as many electrons and the same conductivity or Seebeck coefficient.", "The values without an axis are for grains of all orientations side by side.", "While one sign of carrier conducts, the coefficient depends on how the relaxation time changes with energy, and not on its length. The second set of values has scattering in proportion to the density of states, which in doped crystals missed measurements by more, nearly always falling short, and sometimes had the wrong sign.", "The highest power factor is sought among the dopings of 10¹⁷ to 10²¹ per cm³ that give the coefficient the carriers' own sign, and leave the Fermi level within 0.5 eV of the gap.", "Doping only moves the Fermi level in the static crystal's bands, which is crude at 10²¹ per cm³. Phonon drag and polarons are left out, and whether the crystal can be so doped or so heated isn't calculated.", "The remaining notes are on the crystal's structure and ground state.", "Without spin–orbit coupling, a narrow gap in r²SCAN+rVV10 of a compound of Sb, Te, Hg or Tl can be too wide as well as too narrow.", "With spin–orbit coupling a gap in r²SCAN+rVV10 is usually too narrow, so it needn't be nearer the real one than the gap without."], "caution": "Some of these results are doubtful; see the notes after them.", "structure": {"cell": {"a": 6.113, "b": 6.133, "c": 11.994}, "sites": [["Cd", "4c", 0, 0.25, 0.1165], ["Zn", "4c", 0, 0.25, 0.6147], ["Te", "4a", 0.2758, 0, 0.25], ["Se", "4b", 0.25, 0.527, 0]], "relaxed_in": "r²SCAN+rVV10", "starting_structure": "a calculated one from the Open Quantum Materials Database"}, "values": {"net_doping_per_cm3": [1e+18, 1e+19, 1e+20, 1e+21], "seebeck_coefficient_microvolt_per_K": {"300 K": [-225, -78, -22, null], "600 K": [-315, -140, -44, null], "900 K": [-372, -188, -67, null]}, "seebeck_coefficient_with_scattering_by_density_of_states_microvolt_per_K": {"300 K": [-175, -44, -4, null], "600 K": [-258, -90, -9, null], "900 K": [-310, -128, -16, null]}, "seebeck_coefficient_by_axis_microvolt_per_K": {"a": {"300 K": [-225, -78, -22, null], "600 K": [-315, -140, -44, null], "900 K": [-372, -188, -67, null]}, "b": {"300 K": [-225, -78, -22, null], "600 K": [-315, -140, -44, null], "900 K": [-372, -188, -67, null]}, "c": {"300 K": [-225, -78, -22, null], "600 K": [-315, -140, -44, null], "900 K": [-372, -188, -67, null]}}, "conductivity_over_relaxation_time_1e18_per_ohm_m_s": {"300 K": [0.22, 2.0, 13, null], "600 K": [0.2, 1.9, 13, null], "900 K": [0.19, 1.8, 13, null]}, "conductivity_over_relaxation_time_by_axis_1e18_per_ohm_m_s": {"a": {"300 K": [0.22, 1.9, 13, null], "600 K": [0.2, 1.8, 13, null], "900 K": [0.18, 1.7, 12, null]}, "b": {"300 K": [0.22, 2.0, 13, null], "600 K": [0.2, 1.9, 13, null], "900 K": [0.19, 1.7, 13, null]}, "c": {"300 K": [0.23, 2.1, 14, null], "600 K": [0.21, 1.9, 14, null], "900 K": [0.19, 1.8, 13, null]}}, "undoped_seebeck_coefficient_microvolt_per_K": {"900 K": -527}, "undoped_seebeck_coefficient_with_scattering_by_density_of_states_microvolt_per_K": {"900 K": -798}, "undoped_seebeck_coefficient_by_axis_microvolt_per_K": {"a": {"900 K": -510}, "b": {"900 K": -510}, "c": {"900 K": -562}}, "undoped_conductivity_over_relaxation_time_1e18_per_ohm_m_s": {"900 K": 0.00057}, "undoped_conductivity_over_relaxation_time_by_axis_1e18_per_ohm_m_s": {"a": {"900 K": 0.00056}, "b": {"900 K": 0.00057}, "c": {"900 K": 0.00058}}, "undoped_carriers_of_each_sign_per_cm3": {"900 K": 2500000000000000.0}, "fermi_level_above_the_conduction_band_bottom_eV": {"300 K": [0.01, 0.13, 0.49, null], "600 K": [-0.05, 0.11, 0.48, null], "900 K": [-0.14, 0.07, 0.46, null]}, "conductivity_mass_in_electron_masses": {"300 K": [0.13, 0.14, 0.21, null], "600 K": [0.14, 0.15, 0.22, null], "900 K": [0.15, 0.16, 0.22, null]}, "seebeck_mass_in_electron_masses": {"300 K": [0.12, 0.13, 0.16, null], "600 K": [0.12, 0.13, 0.16, null], "900 K": [0.13, 0.13, 0.16, null]}, "highest_power_factor_over_relaxation_time_1e10_W_per_m_K2_s": {"300 K": 1.4, "600 K": 3.7, "900 K": 6.7}, "doping_at_that_power_factor_per_cm3": {"300 K": 4e+18, "600 K": 1e+19, "900 K": 2e+19}, "seebeck_coefficient_at_that_power_factor_microvolt_per_K": {"300 K": -131, "600 K": -135, "900 K": -134}, "gap_of_these_bands_eV": 1.41}, "ground_state": {"method": "r²SCAN+rVV10", "program": "dft", "energy_above_hull_meV_per_atom": 44, "magnetic_order": "none"}, "notes_on_the_results": {"notes": ["The bands are r²SCAN's, corrected by a fit to HSE06's own levels at 36 k-points. Near the edges the fit misses a point that is left out of it by about 1 meV, on average.", "The bands have a gap of 1.41 eV, against a gap of 0.99 eV in r²SCAN with spin–orbit coupling.", "Within 0.3 eV of their bottom, the conduction bands have minima at Γ (one valley).", "The undoped values hang on the gap, and the coefficient above all on the assumption that electrons and holes have the same relaxation time. At 900 K they hold only for a perfect crystal, since a real one's defects can outnumber so few carriers. At 300 and 600 K the gap is too wide for the sums to give them.", "A null Seebeck coefficient at one doping is where the Fermi level would lie over 0.5 eV beyond the gap, which wasn't calculated."]}, "run_times": {"this_property": ["r²SCAN single point, 2 runs (8 atoms): 9 s (48 k-points) and 22 s (200 k-points) on 4 vCPUs (AMD EPYC).", "r²SCAN single point with band energies, 2 runs (8 atoms, 48 k-points): 11 s (bands at 4 k-points) and 27 s (bands at 76 k-points) on 4 vCPUs (AMD EPYC).", "r²SCAN+SOC single point with band energies, 4 runs (8 atoms, 48 k-points): from 8 s (bands at 25 k-points) to 38 s (bands at 40 k-points) on 16 vCPUs, summing to 1.8 min.", "r²SCAN+SOC single point with band energies (8 atoms, 48 k-points, bands at 6 k-points): 52 s on 4 vCPUs (Intel Xeon).", "Gaussian-process model of a hybrid's correction to the bands, 3 runs: 1 s each on 4 vCPUs (AMD EPYC), summing to 3 s.", "HSE06+SOC single point with band energies, 2 runs (8 atoms, 16 k-points, light settings): 82 s (bands at 18 k-points) and 3.2 min (bands at 12 k-points) on 16 vCPUs.", "BoltzTraP2, band interpolation and Boltzmann transport (8 atoms, 8 bands, 150 irreducible k-points): 10 s on 4 vCPUs (AMD EPYC).", "BoltzTraP2, band interpolation and search for valleys (8 atoms, 8 bands, 150 irreducible k-points): 10 s on 4 vCPUs (AMD EPYC).", "Together these used 1.9 vCPU-hours."]}}